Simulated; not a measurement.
{"formula": "Y3SbAs2", "space_group": "P-3m1", "property": "plasma frequency and Fermi velocity", "method": {"name": "r²SCAN+rVV10", "program": "The DFT code and BoltzTraP2 26.3.1", "known_error": "In our tests on 28 metals, its plasma frequencies missed the measured ones by 13% in the median and were mostly too high, most of all in the magnets Fe and FeSn, at 1.7 and 2.6 times the measured."}, "notes": ["BoltzTraP2 interpolated the bands from 168 irreducible k-points. The sums over the Fermi surface are at 300 K, without spin–orbit coupling. The plasma frequency is Drude's, unscreened. All electrons are taken to have one mean free path λ, which isn't calculated. Correlations that make electrons heavier are left out."], "values": {"plasma_frequency_eV": 2.23, "rms_fermi_velocity_1e5_m_per_s": 6.63, "resistivity_times_mean_free_path_1e-16_ohm_m2": 66.3, "lowest_plasma_frequency_eV": 2.13, "highest_plasma_frequency_eV": 2.28, "resistivity_times_mean_free_path_along_best_axis_1e-16_ohm_m2": 64.4, "resistivity_times_mean_free_path_along_worst_axis_1e-16_ohm_m2": 70.7}, "structure": {"cell": {"a": 4.176, "c": 10.346}, "sites": [["Y", "1a", 0, 0, 0], ["Y", "2d", "1/3", "2/3", 0.3179], ["Sb", "1b", 0, 0, 0.5], ["As", "2d", "1/3", "2/3", 0.8397]], "relaxed_in": "r²SCAN+rVV10", "starting_structure": "a calculated one from the Open Quantum Materials Database"}, "ground_state": {"method": "r²SCAN+rVV10", "program": "dft", "energy_above_hull_meV_per_atom": 18, "magnetic_order": "none"}, "notes_on_the_results": {"notes": ["The plasma frequency is 2.28 eV in the ab plane and 2.13 along c, with a root mean square of 2.23. On their own k-mesh, these sums have 0.11 states per eV and atom at the Fermi level.", "The resistivity times λ is 64.4 × 10⁻¹⁶ Ω m² in the ab plane and 70.7 along c, with a harmonic mean of 66.3."]}, "run_times": {"this_property": ["r²SCAN+rVV10 single point with band energies (6 atoms, 400 k-points, bands at 68 k-points): 11 s on 4 vCPUs (AMD EPYC).", "r²SCAN+rVV10 single point with band energies, 2 runs (6 atoms, 400 k-points): 7 s (bands at 168 k-points) and 7 s (bands at 320 k-points) on 16 vCPUs (AMD EPYC).", "BoltzTraP2, band interpolation and Boltzmann transport, 2 runs (6 atoms, 4 bands): 3 s (68 irreducible k-points) and 4 s (168 irreducible k-points) on 4 vCPUs (AMD EPYC).", "Together these used 4.9 vCPU-minutes."]}}